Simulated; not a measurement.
{"material": "Pt(111) on Y₂SiO₅(001) (X2 oxyorthosilicate structure)", "family": "metal films on oxides and halides", "design": {"metal": "Pt(111)", "substrate": "Y2SiO5(001)"}, "interface": "Pt(111) on Y₂SiO₅(001) (X2 oxyorthosilicate structure)", "metal_structure": "fcc", "model": "A clean film on a clean face, at 0 K. It is strained to a common cell with at least six of its atoms to a layer, and never to a smaller one or a multiple of that, even where the two lattices match, so it usually meets the face at many different sites. The work of adhesion is the work to part them, or twice the metal's surface energy if that is less. The contact angle follows from it by the Young–Dupré equation.", "method": "r²SCAN+rVV10 with PAW at 450 eV, in the DFT code. The learned potential PET-MAD searched for the face's reconstruction and the film's placing, and DFT relaxed the lowest that it found, with the ceramic's lower half held and the film's outer layers rigid. There is no dipole correction. Each material's crystal and surface energy, and an insulator's band edges, were calculated once beforehand, and aren't among this design's timed runs.", "check_against_measurements": {"summary": "The work of adhesion was compared with published wetting, mostly read at second hand (Harding 1970, Ogino 1973, Li 1992, Gladkikh 2015, and others). Nearly all is of liquid drops, whose works were divided by 0.78, the median ratio of the liquids' measured tensions to the calculated surface energies. On 46 pairs, changes were 0.73 J/m² off, against 0.84 for predicting none, but changes of substrate alone were no better than predicting none, and Fe, Co and Ni on silica came out about 1 J/m² too low. So the least change is supported only for a change of metal. A single contact angle, fitted to all pairs, does better, at 0.60. Pairs that reacted in the laboratory were left out, though some are allowed here, such as Ti on MgO. The angle was not scored, and the height and the barrier are unchecked. Three pairs that were found later, on Y₂O₃ and BaTiO₃, were missed by 0.4 to 0.6 J/m², and leave those figures nearly as they are. Only 16 of the listed crystals were compared, so the rest are unchecked, as are films of Sb, Bi and compounds.", "properties": {"work of adhesion": {"bar": "missed, with an error in a change of 0.73 J/m² where at most 0.45 was allowed, and 73% of signs right where 80% were needed", "least_change_taken_as_resolved": "0.8 J/m²"}}, "failed": {"a work of adhesion's change between two substrates": "an error in a change of 0.68 J/m², against a bar of 0.45 and 0.60 for predicting no change"}}, "work_of_adhesion_J_per_m2": 1.13, "work_to_part_J_per_m2": 1.13, "work_to_part_before_sides_relax_J_per_m2": 1.53, "work_to_part_by_PET_MAD_J_per_m2": 0.81, "given_back_as_sides_relax_J_per_m2": {"film": 0.17, "ceramic": 0.23}, "contact_angle_degrees": 118, "metal_surface_energy_J_per_m2": 2.1, "ceramic_surface_energy_mean_of_both_faces_J_per_m2": 1.57, "first_layer_above_highest_ceramic_atom_angstrom": 2.2, "first_layer_to_nearest_ceramic_atom": {"Pt–Y": {"least_angstrom": 2.71, "mean_angstrom": 3.44, "film_atoms": 15, "film_atoms_near_the_least": 2, "near_means_within_angstrom": 0.35}, "Pt–O": {"least_angstrom": 2.09, "mean_angstrom": 3.01, "film_atoms": 15, "film_atoms_near_the_least": 4, "near_means_within_angstrom": 0.35}, "Pt–Si": {"least_angstrom": 3.37, "mean_angstrom": 4.33, "film_atoms": 15, "film_atoms_near_the_least": 3, "near_means_within_angstrom": 0.35}}, "in_the_top_angstrom_of_a_cell_of_the_bare_face": "4 O and 1 Y", "area_angstrom2": 96.4, "film_principal_strains": [0.032, -0.0669], "angle_as_laid_between_film_shortest_in_plane_bond_and_face_shortest_repeat_degrees": 0.0, "k_mesh": [3, 2, 1], "electron_barrier_with_HSE06_edges_eV": 4.09, "ceramic_HSE06_gap_on_its_mesh_eV": 6.59, "barrier_range_over_the_middle_atoms_eV": 0.9, "barrier_definition": "The bulk's HSE06 conduction edge, lined up on the electrostatic potential at the slab's middle atoms, less the slab's r²SCAN+rVV10 Fermi level. The range is the span of those atoms' line-ups. That span is between single sites of a thin, relaxed slab, and isn't the mean's error. In 173 test designs the innermost atoms alone moved the mean by at most about 0.25 eV.", "bulk_HSE06_and_r2SCAN_edges_seconds_on_16_CPUs": 223, "crystals": ["Y₂SiO₅ is indexed in C2/c, with a = 14.403 Å, b = 6.693 Å, c = 10.373 Å, β = 122.2°, as DFT relaxed it. It started from the Crystallography Open Database's entry 1542007, which PET-MAD relaxed first."], "structure_relaxed_by_PET_MAD": {"cell_angstrom": [[-5.12, -6.069, 0.0], [10.761, -6.069, 0.0], [0.0, 0.0, 27.835]], "elements": ["Y", "Y", "O", "O", "O", "O", "O", "O", "Y", "Y", "O", "O", "O", "O", "Si", "Si", "Si", "Si", "O", "O", "O", "O", "Y", "Y", "O", "O", "O", "O", "O", "O", "Y", "Y", "Y", "Y", "O", "O", "O", "O", "O", "O", "Y", "Y", "O", "O", "O", "O", "Si", "Si", "Si", "Si", "O", "O", "O", "O", "Y", "Y", "O", "O", "O", "O", "O", "O", "Y", "Y", "Pt", "Pt", "Pt", "Pt", "Pt", "Pt", "Pt", "Pt", "Pt", "Pt", "Pt", "Pt", "Pt", "Pt", "Pt", "Pt", "Pt", "Pt", "Pt", "Pt", "Pt", "Pt", "Pt", "Pt", "Pt", "Pt", "Pt", "Pt", "Pt", "Pt", "Pt", "Pt", "Pt", "Pt", "Pt", "Pt", "Pt", "Pt", "Pt", "Pt", "Pt", "Pt", "Pt", "Pt", "Pt", "Pt", "Pt", "Pt", "Pt", "Pt", "Pt", "Pt", "Pt", "Pt", "Pt", "Pt", "Pt", "Pt", "Pt", "Pt"], "positions_angstrom": [[4.06, -7.128, 5.669], [1.24, -1.059, 5.669], [9.755, -6.316, 5.5], [1.814, -6.316, 5.5], [4.985, -9.04, 5.752], [2.164, -2.97, 5.752], [-3.149, -5.138, 6.25], [4.792, -5.138, 6.25], [0.795, -4.426, 6.514], [3.616, -10.495, 6.514], [7.777, -7.99, 6.462], [-0.164, -7.99, 6.462], [-0.293, -2.395, 6.711], [2.528, -8.464, 6.711], [9.219, -7.388, 6.63], [1.278, -7.388, 6.63], [-2.506, -5.522, 7.696], [5.435, -5.522, 7.696], [5.044, -7.14, 7.769], [-2.897, -7.14, 7.769], [-0.93, -5.231, 7.824], [7.011, -5.231, 7.824], [6.379, -9.077, 7.683], [3.559, -3.008, 7.683], [9.441, -6.542, 8.027], [1.5, -6.542, 8.027], [1.505, -3.737, 8.432], [4.325, -9.806, 8.432], [-3.4, -4.798, 8.832], [4.541, -4.798, 8.832], [0.383, -1.705, 9.018], [3.204, -7.774, 9.018], [0.486, -5.253, 9.646], [8.447, -5.246, 9.652], [7.024, -8.28, 9.64], [-0.877, -8.286, 9.653], [-0.587, -3.239, 10.359], [2.232, -9.331, 10.411], [10.223, -6.395, 10.538], [2.228, -6.467, 10.585], [-2.679, -3.901, 10.949], [5.266, -3.937, 10.967], [4.629, -7.869, 10.872], [1.851, -1.818, 10.852], [-1.376, -5.939, 10.886], [6.574, -5.956, 10.877], [6.211, -7.568, 10.846], [-1.691, -7.564, 10.854], [2.462, -5.688, 11.99], [5.362, -11.767, 11.986], [1.123, -4.734, 11.977], [4.042, -10.782, 12.022], [-3.986, -5.068, 12.23], [3.852, -4.998, 12.2], [0.362, -2.694, 12.318], [3.135, -8.784, 12.374], [7.028, -8.13, 12.146], [-0.865, -8.083, 12.169], [-1.396, -3.961, 13.004], [6.67, -4.166, 13.093], [10.029, -6.905, 13.042], [2.006, -6.814, 13.137], [-0.394, -6.084, 13.028], [7.672, -6.188, 12.981], [3.402, -8.672, 15.442], [1.397, -10.396, 15.162], [4.391, -11.092, 15.465], [7.068, -11.479, 15.387], [-0.125, -12.628, 15.35], [2.576, -13.024, 15.597], [5.386, -13.578, 15.236], [8.188, -13.899, 15.286], [0.163, -8.057, 15.492], [0.94, -15.098, 15.331], [3.61, -15.518, 14.874], [6.663, -16.041, 15.348], [-1.364, -10.212, 15.302], [4.657, -17.822, 15.674], [-2.858, -12.396, 15.235], [1.804, -7.722, 17.722], [0.102, -9.748, 17.698], [2.914, -10.15, 17.715], [5.772, -10.52, 17.782], [-1.656, -11.757, 17.634], [1.204, -12.145, 17.78], [4.091, -12.571, 17.809], [6.862, -12.993, 17.704], [9.689, -13.369, 17.828], [-0.475, -14.168, 17.799], [2.373, -14.592, 17.75], [5.16, -15.008, 17.538], [8.008, -15.397, 17.743], [3.417, -16.984, 17.856], [6.33, -17.426, 17.771], [0.45, -6.771, 20.068], [-1.256, -8.794, 20.068], [1.578, -9.199, 20.068], [4.413, -9.603, 20.068], [-2.963, -10.817, 20.068], [-0.128, -11.222, 20.068], [2.707, -11.626, 20.068], [5.542, -12.031, 20.068], [8.376, -12.436, 20.068], [-1.835, -13.245, 20.068], [1.0, -13.65, 20.068], [3.835, -14.054, 20.068], [6.67, -14.459, 20.068], [2.128, -16.077, 20.068], [4.963, -16.482, 20.068], [3.092, -8.659, 22.335], [1.386, -10.682, 22.335], [4.22, -11.087, 22.335], [7.056, -11.492, 22.335], [-0.321, -12.706, 22.335], [2.514, -13.11, 22.335], [5.349, -13.515, 22.335], [8.184, -13.919, 22.335], [0.257, -8.255, 22.335], [0.807, -15.133, 22.335], [3.642, -15.538, 22.335], [6.477, -15.942, 22.335], [-1.449, -10.278, 22.335], [4.77, -17.966, 22.335], [-3.156, -12.301, 22.335]]}, "structure_relaxed_by_DFT": {"cell_angstrom": [[-5.12, -6.069, 0.0], [10.761, -6.069, 0.0], [0.0, 0.0, 27.835]], "elements": ["Y", "Y", "O", "O", "O", "O", "O", "O", "Y", "Y", "O", "O", "O", "O", "Si", "Si", "Si", "Si", "O", "O", "O", "O", "Y", "Y", "O", "O", "O", "O", "O", "O", "Y", "Y", "Y", "Y", "O", "O", "O", "O", "O", "O", "Y", "Y", "O", "O", "O", "O", "Si", "Si", "Si", "Si", "O", "O", "O", "O", "Y", "Y", "O", "O", "O", "O", "O", "O", "Y", "Y", "Pt", "Pt", "Pt", "Pt", "Pt", "Pt", "Pt", "Pt", "Pt", "Pt", "Pt", "Pt", "Pt", "Pt", "Pt", "Pt", "Pt", "Pt", "Pt", "Pt", "Pt", "Pt", "Pt", "Pt", "Pt", "Pt", "Pt", "Pt", "Pt", "Pt", "Pt", "Pt", "Pt", "Pt", "Pt", "Pt", "Pt", "Pt", "Pt", "Pt", "Pt", "Pt", "Pt", "Pt", "Pt", "Pt", "Pt", "Pt", "Pt", "Pt", "Pt", "Pt", "Pt", "Pt", "Pt", "Pt", "Pt", "Pt", "Pt", "Pt"], "positions_angstrom": [[4.06, -7.128, 5.669], [1.24, -1.059, 5.669], [9.755, -6.316, 5.5], [1.814, -6.316, 5.5], [4.985, -9.04, 5.752], [2.164, -2.97, 5.752], [-3.149, -5.138, 6.25], [4.792, -5.138, 6.25], [0.795, -4.426, 6.514], [3.616, -10.495, 6.514], [7.777, -7.99, 6.462], [-0.164, -7.99, 6.462], [-0.293, -2.395, 6.711], [2.528, -8.464, 6.711], [9.219, -7.388, 6.63], [1.278, -7.388, 6.63], [-2.506, -5.522, 7.696], [5.435, -5.522, 7.696], [5.044, -7.14, 7.769], [-2.897, -7.14, 7.769], [-0.93, -5.231, 7.824], [7.011, -5.231, 7.824], [6.379, -9.077, 7.683], [3.559, -3.008, 7.683], [9.441, -6.542, 8.027], [1.5, -6.542, 8.027], [1.505, -3.737, 8.432], [4.325, -9.806, 8.432], [-3.4, -4.798, 8.832], [4.541, -4.798, 8.832], [0.383, -1.705, 9.018], [3.204, -7.774, 9.018], [0.482, -5.257, 9.628], [8.443, -5.248, 9.635], [7.023, -8.285, 9.647], [-0.874, -8.269, 9.647], [-0.598, -3.235, 10.357], [2.228, -9.327, 10.39], [10.217, -6.399, 10.545], [2.228, -6.472, 10.59], [-2.681, -3.895, 10.948], [5.267, -3.925, 10.942], [4.632, -7.861, 10.873], [1.858, -1.809, 10.854], [-1.378, -5.925, 10.888], [6.566, -5.946, 10.865], [6.214, -7.564, 10.846], [-1.685, -7.553, 10.85], [2.465, -5.663, 11.976], [5.353, -11.753, 11.984], [1.136, -4.697, 11.946], [4.048, -10.75, 12.01], [-3.984, -5.078, 12.238], [3.861, -4.988, 12.191], [0.34, -2.67, 12.293], [3.109, -8.743, 12.336], [7.029, -8.106, 12.155], [-0.848, -8.066, 12.162], [-1.392, -3.927, 13.01], [6.67, -4.129, 13.056], [10.005, -6.889, 13.037], [2.002, -6.775, 13.126], [-0.369, -6.066, 12.994], [7.65, -6.135, 12.953], [3.389, -8.607, 15.383], [1.416, -10.37, 15.152], [4.366, -11.018, 15.43], [7.082, -11.423, 15.33], [-0.139, -12.577, 15.331], [2.612, -12.993, 15.545], [5.389, -13.496, 15.21], [8.174, -13.859, 15.256], [0.149, -8.069, 15.428], [0.932, -15.033, 15.331], [3.672, -15.488, 14.928], [6.61, -15.977, 15.299], [-1.404, -10.185, 15.33], [4.681, -17.828, 15.608], [-2.952, -12.361, 15.274], [1.856, -7.705, 17.653], [0.155, -9.721, 17.644], [2.964, -10.112, 17.672], [5.832, -10.498, 17.698], [-1.575, -11.736, 17.626], [1.263, -12.117, 17.704], [4.146, -12.537, 17.733], [6.92, -12.958, 17.646], [9.739, -13.358, 17.759], [-0.409, -14.149, 17.726], [2.446, -14.582, 17.668], [5.218, -14.977, 17.512], [8.053, -15.379, 17.674], [3.48, -16.967, 17.77], [6.382, -17.415, 17.687], [0.522, -6.773, 19.986], [-1.184, -8.796, 19.986], [1.65, -9.201, 19.986], [4.486, -9.605, 19.986], [-2.891, -10.819, 19.986], [-0.056, -11.224, 19.986], [2.779, -11.629, 19.986], [5.614, -12.033, 19.986], [8.449, -12.438, 19.986], [-1.763, -13.247, 19.986], [1.072, -13.652, 19.986], [3.907, -14.056, 19.986], [6.742, -14.461, 19.986], [2.2, -16.08, 19.986], [5.035, -16.484, 19.986], [3.164, -8.661, 22.253], [1.458, -10.684, 22.253], [4.293, -11.089, 22.253], [7.128, -11.494, 22.253], [-0.249, -12.708, 22.253], [2.586, -13.112, 22.253], [5.421, -13.517, 22.253], [8.256, -13.921, 22.253], [0.33, -8.257, 22.253], [0.879, -15.135, 22.253], [3.714, -15.54, 22.253], [6.549, -15.945, 22.253], [-1.377, -10.28, 22.253], [4.842, -17.968, 22.253], [-3.084, -12.303, 22.253]]}, "run_times": ["search of a film's placings with PET-MAD (124 atoms): 78 s on 16 vCPUs (Intel Xeon).", "r²SCAN+rVV10 relaxation of a slab, 5 runs (60 to 124 atoms): 72 to 489 s each on 16 vCPUs (AMD EPYC, Intel Xeon).", "r²SCAN+rVV10 levels of a slab (124 atoms): 132 s on 16 vCPUs (Intel Xeon)."]}